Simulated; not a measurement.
{"formula": "Y4GaPTe2", "space_group": "P2/m", "property": "electric field gradients and quadrupole couplings", "method": {"name": "r²SCAN+rVV10", "program": "dft", "known_error": "In our tests on 74 crystals, 83 quadrupole couplings of various elements lay typically 10% from the measured ones, and within 25% four times in five, though small ones can be far off."}, "notes": ["The gradients are for atoms at rest. Vzz is the tensor's principal value of largest size. A coupling is the size of eQVzz/h, for the isotope's tabulated quadrupole moment Q (Stone, IAEA, INDC(NDS)-0833, 2021). A site's number counts its element's sites in the structure's order.", "Spin–orbit coupling is left out, which can move the gradients at and beside Te. In our tests it moved some heavy elements' by next to nothing, and Bi's in Bi₂Se₃ by over half."], "caution": "Some of these results are doubtful; see the notes after them.", "values": {"sites": {"Y1": {"Vzz_1e21_V_per_m2": -1.62, "asymmetry": 0.16}, "Y2": {"Vzz_1e21_V_per_m2": 1.42, "asymmetry": 0.18}, "Ga": {"Vzz_1e21_V_per_m2": 5.97, "asymmetry": 0.13, "Vzz_axis": "along b", "isotope": "69Ga", "quadrupole_coupling_size_MHz": 24.7, "highest_NQR_line_MHz": 12.4}, "P": {"Vzz_1e21_V_per_m2": 0.63, "asymmetry": 0.14}, "Te1": {"Vzz_1e21_V_per_m2": 4.19, "asymmetry": 0.11}, "Te2": {"Vzz_1e21_V_per_m2": 4.16, "asymmetry": 0.46}}}, "structure": {"cell": {"a": 7.294, "b": 4.125, "c": 7.461, "beta": 108.41}, "sites": [["Y", "2m", 0.2625, 0, 0.7849], ["Y", "2n", 0.2431, 0.5, 0.2237], ["Ga", "1a", 0, 0, 0], ["P", "1e", 0.5, 0.5, 0], ["Te", "1f", 0, 0.5, 0.5], ["Te", "1g", 0.5, 0, 0.5]], "relaxed_in": "r²SCAN+rVV10", "starting_structure": "a calculated one from the Alexandria database"}, "ground_state": {"method": "r²SCAN+rVV10", "program": "dft", "energy_above_hull_meV_per_atom": 40, "magnetic_order": "none"}, "notes_on_the_results": {"notes": ["By Löwdin's projections, Ga's p orbital along the axis of Vzz holds 0.83 electrons, and the two across it 0.97 each on average. These counts move charge from anions to cations, so they compare only between sites with like neighbours, and to about 0.03 electron. In our tests an imbalance of under 0.2 electron followed the gradient poorly.", "At Y1, Y2, P, Te1 and Te2, a coarser mesh of k-points may change the gradient by up to a quarter, or by 0.04 × 10²¹ V/m² where it is small."]}, "run_times": {"this_property": ["r²SCAN+rVV10 single point with electric field gradients, 2 runs (8 atoms): 13 s (936 k-points) and 29 s (1,760 k-points) on 16 vCPUs (AMD EPYC).", "r²SCAN+rVV10 single point (8 atoms, 420 k-points): 14 s on 16 vCPUs (AMD EPYC).", "Together these used 15 vCPU-minutes."]}}